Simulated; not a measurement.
{"formula": "RbPu2F8", "space_group": "C2/m", "property": "magnetic ground state among collinear orders", "method": {"name": "r²SCAN", "program": "dft", "known_error": "On compounds of Ce, Yb and the actinides in our tests, it told rightly whether a magnet has a net moment or is an antiferromagnet in 29 of 41, and gave moments to 30 of 43 that have no magnetic order."}, "notes": ["The moments are spins alone, and a site's is that within a sphere whose radius is about 0.4 of its atom's shortest bond.", "The values with spin–orbit coupling rest on a further run, with no atom moved and the spins started along c. All the others leave it out. A small change in an actinide's spin doesn't show that the coupling matters little.", "The polarisation is averaged over about 0.1 eV.", "A partly filled 5f shell has several states in r²SCAN, and a calculation can end in one that is up to 0.1 eV per atom above the lowest, with another gap and another ranking of the magnetic orders.", "The moments on plutonium are the spins alone, without the orbital moment, which opposes the spin and is usually as large or larger. The real moments on plutonium, and their order, may be quite different, or they may vanish.", "r²SCAN can give a metal moments that are too large, or that the real one lacks, and can choose the wrong order."], "caution": "Some of these results are doubtful; see the notes after them.", "values": {"magnetic_order": "ferromagnetic", "kind_of_order_is_decided_in_this_method": false, "net_moment_μB_per_formula_unit": 9.0, "magnetisation_T": 0.61, "site_moments_μB": {"Pu": [4.04, 4.01]}, "spin_polarisation_at_fermi_level_percent": 100, "whole_band_gap_of_the_insulating_spin_eV": 5.72, "with_spin_orbit": {"sizes_of_spin_moments_μB": {"Pu": 3.86}, "net_spin_moment_μB_per_formula_unit": 8.68}, "without_it_on_the_same_k_points": {"sizes_of_spin_moments_μB": {"Pu": 4.02}, "net_spin_moment_μB_per_formula_unit": 9.0}, "list_of_orders": [{"order": "spins opposed in half of the Pu–Pu pairs at 3.87 Å, 1/4 at 3.92 Å and half at 4.43 Å", "energy_meV_per_magnetic_atom": -2.5}, {"order": "spins opposed in none of the Pu–Pu pairs at 3.87 Å, half at 3.92 Å and half at 4.43 Å", "energy_meV_per_magnetic_atom": -0.4}, {"order": "parallel spins", "energy_meV_per_magnetic_atom": 0}, {"order": "spins opposed in none of the Pu–Pu pairs at 3.87 Å, half at 3.92 Å and none at 4.43 Å", "energy_meV_per_magnetic_atom": 1.2}, {"order": "spins opposed in none of the Pu–Pu pairs at 3.87 Å, none at 3.92 Å and all at 4.43 Å", "energy_meV_per_magnetic_atom": 2.4}]}, "structure": {"cell": {"a": 7.126, "b": 11.026, "c": 4.426, "beta": 98.58}, "sites": [["Rb", "2a", 0, 0, 0], ["Pu", "4h", 0, 0.3245, 0.5], ["F", "4g", 0, 0.265, 0], ["F", "4i", 0.3953, 0, 0.2404], ["F", "8j", 0.1906, 0.148, 0.5734]], "relaxed_in": "r²SCAN", "starting_structure": "a calculated one from the Alexandria database"}, "ground_state": {"method": "r²SCAN", "program": "dft", "energy_above_hull_meV_per_atom": 0}, "notes_on_the_results": {"notes": ["By their coarse meshes of k-points, the list's energies can be several meV off.", "The magnetic order is undecided, since an order that lay near or below parallel spins in rougher runs has no final run on this structure. The values are for the lowest that has one. The pairs that F bridges at over 140° are Pu–F–Pu at 4.43 Å (147°).", "This is the lowest state found from 15 collinear starts. The list's distances and energies, per Pu, are from rougher runs with fewer k-points, on the structure to which parallel spins first relaxed. With the two compared states relaxed and with the full k-points, the best other state of short period (spins opposed in all of the pairs at 3.87 Å, all at 3.92 Å and none at 4.43 Å) lies 5.1 meV per Pu higher. An order that turns over less often, as with two layers up and two down, or unevenly, as with one spin in four, lies closer to parallel spins, at +2.9 meV per Pu with the full k-points, but isn't counted as the best other state. The list leaves out further states, from +2.6 up.", "Parallel spins gain 7.7 meV per Pu by a distortion that changes the crystal's symmetry, to which an opposed order led. Much of that gain may come from another filling of the f orbitals, and not from the atoms' moves.", "A distortion to a lower symmetry shifts atoms by up to 0.02 Å, which is averaged out in the structure that is given.", "Another order, which lay 0.4 meV per Pu below parallel spins in the rougher runs, has no final run on this state's structure. So their lead may be smaller.", "The ground state's Fermi level lies about 0.1 eV above a gap of about 1.0 eV, with 1 electron between them for every 11 atoms. It is a half-metal, with its gap in the minority spin. r²SCAN puts the filled 5f levels of plutonium too high and the empty ones too low, which can close a gap, and then makes its magnetic order and spin polarisation unreliable. Such salts are usually insulators, so the real crystal may well have a gap."]}}